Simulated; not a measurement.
{"formula": "BaGaSbO5", "space_group": "C2/c", "property": "electronic permittivity and Born charges", "method": {"name": "HSE06 perturbation theory, with the ions held, on the structure from r²SCAN", "program": "dft", "known_error": "In our tests of HSE06 on 19 crystals without moments, the electronic permittivity was typically 2% from the measured one, and at worst 35% too low."}, "notes": ["The indices and the reflectance, at normal incidence, hold well below the gap and above the vibrations, and the polarisability is by Clausius and Mossotti's relation. A single permittivity is a mean over directions, and the single index and the reflectance follow from the mean electronic permittivity. The principal indices are listed lowest first, and the birefringence is their spread.", "Tensors have x along a and y in the plane of a and b, and a Born tensor is that of the atom at its site's listed position, with a row for each direction of the field. An element's sites are numbered in the structure's order.", "The structure's stability wasn't tested in HSE06.", "The values leave out spin–orbit coupling.", "The remaining notes are on the crystal's structure and ground state.", "The gap in r²SCAN is typically 20 to 30% too narrow, by our tests."], "values": {"electronic_permittivity": 3.51, "refractive_index": 1.87, "principal_refractive_indices": [1.835, 1.886, 1.897], "birefringence": 0.061, "reflectance_below_the_gap": 0.092, "electronic_polarisability_Å3_per_formula_unit": 12.4, "electronic_permittivity_tensor": [[3.45, 0, 0.09], [0, 3.6, 0], [0.09, 0, 3.47]], "born_charges_e": [{"site": "Ba", "mean": 2.68, "tensor": [[2.69, 0, 0.29], [0, 2.97, 0], [0.29, 0, 2.4]]}, {"site": "Ga", "mean": 3.0, "tensor": [[2.84, 0, 0.41], [0, 3.32, 0], [-0.11, 0, 2.84]]}, {"site": "Sb", "mean": 4.98, "tensor": [[4.93, 0.25, -0.24], [0.35, 4.74, -0.02], [0.27, 0.31, 5.27]]}, {"site": "O1", "mean": -2.15, "tensor": [[-1.59, 0, 0.79], [0, -1.89, 0], [0.67, 0, -2.97]]}, {"site": "O2", "mean": -2.12, "tensor": [[-1.93, 0.17, 0.07], [0.18, -2.45, -0.41], [0.09, -0.42, -1.98]]}, {"site": "O3", "mean": -2.14, "tensor": [[-2.51, -0.53, -0.69], [-0.47, -2.12, -0.23], [-0.65, -0.28, -1.79]]}]}, "structure": {"cell": {"a": 7.058, "b": 9.5, "c": 7.449, "beta": 113.94}, "sites": [["Ba", "4e", 0, 0.3373, 0.25], ["Ga", "4e", 0, 0.6938, 0.25], ["Sb", "4a", 0, 0, 0], ["O", "4e", 0, 0.0626, 0.25], ["O", "8f", 0.0929, 0.1941, 0.5986], ["O", "8f", 0.2048, 0.4294, 0.9131]], "relaxed_in": "r²SCAN", "starting_structure": "a calculated one from the Alexandria database"}, "ground_state": {"method": "r²SCAN", "program": "dft", "energy_above_hull_meV_per_atom": 37, "magnetic_order": "none"}, "run_times": {"this_property": ["HSE06 single point (16 atoms, 3×3×3 k-mesh): 18 s on 16 vCPUs (Intel Xeon).", "HSE06 DFPT permittivity and Born charges with their ground state (16 atoms, 3×3×3 k-mesh, further k-points of its own for the field's response): 1.9 min on 16 vCPUs (Intel Xeon).", "Together these used 36 vCPU-minutes."]}}